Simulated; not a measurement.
{"material": "amorphous Zr₁O₁.₇₁N₀.₁₉ on 4H-SiC", "family": "amorphous insulators on GaN and silicon carbide", "design": {"channel": "4H-SiC", "host": "Zr", "guest": null, "share": 0.4, "nitrogen": 0.1}, "what": "one periodic stack of amorphous Zr₁O₁.₇₁N₀.₁₉ and 4H-SiC(0001), with two interfaces", "formula": "Zr33C120H24N8O66Si120", "method": "Quenched from the melt with the learned potential PET-MAD, and partly relaxed in r²SCAN with the channel's inner planes held. The barriers use this stack's line-up, HSE06 edges for the channel, and dielectric-dependent PBE0 edges for the vibrating glass. The channel is two mirrored halves, whose backs are capped with hydrogen and face each other across a gap.", "check_against_measurements": {"summary": "Barriers for holes were compared with 18 photoemission values from three groups, mostly of simple oxides on GaN. A change of insulator within one group's values was 0.63 eV off, against 1.03 eV for predicting no change, but among the metal oxides alone it was hardly better than predicting no change. Barriers for electrons failed the same check (1.6 eV off, no better than no change), and oxynitrides, the interface's own dipole and the other properties are unchecked.", "properties": {"barrier for holes": {"bar": "missed, with an error in a change of 0.63 eV, where 0.5 was allowed and predicting no change gives 1.03", "least_change_taken_as_resolved": "0.65 eV"}}, "failed": {"barrier for electrons": "an error in a change of 1.63 eV, against a bar of 0.50 and 1.60 for predicting no change"}}, "caveats": ["The hybrid's gaps of these glasses can miss those of real films by about 2 eV either way. Silica's is 9.9 eV against a measured 8.9 (Afanas'ev and Stesmans, 2000), and MgO's barriers on GaN are 2.3 eV for holes and 0.1 for electrons, against a measured 1.2 and 2.8 (Supardan and colleagues, 2019)."], "caution": "Some of these results are doubtful; see the notes after them.", "quench_ps": 13.8, "barriers_ev": {"electrons": 0.03, "holes": 1.571}, "r2scan_gap_at_one_k_point_ev": 2.551, "largest_force_left_ev_angstrom": 0.079, "structure_from_learned_potential": {"lattice_angstrom": [[9.228, 5.328, 0.0], [-9.228, 5.328, 0.0], [0.0, 0.0, 44.112]], "sites_fractional": [["Si", 0.9985, 0.5024, 0.6233], ["Si", 0.1683, 0.8349, 0.6206], ["Si", 0.0003, 0.0035, 0.6222], ["Si", 0.1689, 0.3335, 0.6226], ["Si", 0.3321, 0.6658, 0.622], ["Si", 0.3331, 0.1664, 0.6195], ["Si", 0.5027, 0.5015, 0.6211], ["Si", 0.6661, 0.8321, 0.621], ["Si", 0.5012, 0.0016, 0.6204], ["Si", 0.6663, 0.3335, 0.621], ["Si", 0.8342, 0.6696, 0.6209], ["Si", 0.8333, 0.1655, 0.621], ["C", 0.1655, 0.6663, 0.6074], ["C", 0.3345, 0.0003, 0.6064], ["C", 0.1664, 0.1679, 0.607], ["C", 0.3335, 0.4997, 0.6075], ["C", 0.4995, 0.833, 0.6074], ["C", 0.5005, 0.3335, 0.6066], ["C", 0.668, 0.6682, 0.6065], ["C", 0.8325, 0.9995, 0.6072], ["C", 0.6682, 0.1675, 0.6067], ["C", 0.8333, 0.5017, 0.6074], ["C", 0.0014, 0.8364, 0.6075], ["C", 0.0014, 0.3349, 0.6086], ["Si", 0.1661, 0.6661, 0.5645], ["Si", 0.3335, 0.9998, 0.5638], ["Si", 0.1663, 0.1671, 0.5642], ["Si", 0.3329, 0.4996, 0.5646], ["Si", 0.4998, 0.833, 0.5643], ["Si", 0.5002, 0.3336, 0.564], ["Si", 0.6669, 0.6669, 0.564], ["Si", 0.8332, 0.9998, 0.5643], ["Si", 0.6671, 0.1668, 0.564], ["Si", 0.8335, 0.5004, 0.5645], ["Si", 0.0001, 0.834, 0.5644], ["Si", 0.0005, 0.3339, 0.5649], ["C", 0.1667, 0.5, 0.55], ["C", 0.3333, 0.8333, 0.55], ["C", 0.1667, 1.0, 0.55], ["C", 0.3333, 0.3333, 0.55], ["C", 0.5, 0.6667, 0.55], ["C", 0.5, 0.1667, 0.55], ["C", 0.6667, 0.5, 0.55], ["C", 0.8333, 0.8333, 0.55], ["C", 0.6667, 1.0, 0.55], ["C", 0.8333, 0.3333, 0.55], ["C", 0.0, 0.6667, 0.55], ["C", 0.0, 0.1667, 0.55], ["Si", 0.1667, 0.5, 0.5071], ["Si", 0.3333, 0.8333, 0.5071], ["Si", 0.1667, 1.0, 0.5071], ["Si", 0.3333, 0.3333, 0.5071], ["Si", 0.5, 0.6667, 0.5071], ["Si", 0.5, 0.1667, 0.5071], ["Si", 0.6667, 0.5, 0.5071], ["Si", 0.8333, 0.8333, 0.5071], ["Si", 0.6667, 1.0, 0.5071], ["Si", 0.8333, 0.3333, 0.5071], ["Si", 0.0, 0.6667, 0.5071], ["Si", 0.0, 0.1667, 0.5071], ["C", 0.1667, 0.6667, 0.4928], ["C", 0.3333, 0.0, 0.4928], ["C", 0.1667, 0.1667, 0.4928], ["C", 0.3333, 0.5, 0.4928], ["C", 0.5, 0.8333, 0.4928], ["C", 0.5, 0.3333, 0.4928], ["C", 0.6667, 0.6667, 0.4928], ["C", 0.8333, 0.0, 0.4928], ["C", 0.6667, 0.1667, 0.4928], ["C", 0.8333, 0.5, 0.4928], ["C", 0.0, 0.8333, 0.4928], ["C", 0.0, 0.3333, 0.4928], ["Si", 0.1667, 0.6667, 0.45], ["Si", 0.3333, 0.0, 0.45], ["Si", 0.1667, 0.1667, 0.45], ["Si", 0.3333, 0.5, 0.45], ["Si", 0.5, 0.8333, 0.45], ["Si", 0.5, 0.3333, 0.45], ["Si", 0.6667, 0.6667, 0.45], ["Si", 0.8333, 0.0, 0.45], ["Si", 0.6667, 0.1667, 0.45], ["Si", 0.8333, 0.5, 0.45], ["Si", 0.0, 0.8333, 0.45], ["Si", 0.0, 0.3333, 0.45], ["C", 1.0, 0.5, 0.4359], ["C", 0.1667, 0.8333, 0.4359], ["C", 0.0, 0.0, 0.4359], ["C", 0.1667, 0.3333, 0.4359], ["C", 0.3333, 0.6667, 0.4359], ["C", 0.3333, 0.1667, 0.4359], ["C", 0.5, 0.5, 0.4359], ["C", 0.6667, 0.8333, 0.4359], ["C", 0.5, 1.0, 0.4359], ["C", 0.6667, 0.3333, 0.4359], ["C", 0.8333, 0.6667, 0.4359], ["C", 0.8333, 0.1667, 0.4359], ["Si", 1.0, 0.5, 0.3929], ["Si", 0.1667, 0.8333, 0.3929], ["Si", 0.0, 0.0, 0.3929], ["Si", 0.1667, 0.3333, 0.3929], ["Si", 0.3333, 0.6667, 0.3929], ["Si", 0.3333, 0.1667, 0.3929], ["Si", 0.5, 0.5, 0.3929], ["Si", 0.6667, 0.8333, 0.3929], ["Si", 0.5, 1.0, 0.3929], ["Si", 0.6667, 0.3333, 0.3929], ["Si", 0.8333, 0.6667, 0.3929], ["Si", 0.8333, 0.1667, 0.3929], ["C", 0.1667, 0.6667, 0.3786], ["C", 0.3333, 0.0, 0.3786], ["C", 0.1667, 0.1667, 0.3786], ["C", 0.3333, 0.5, 0.3786], ["C", 0.5, 0.8333, 0.3786], ["C", 0.5, 0.3333, 0.3786], ["C", 0.6667, 0.6667, 0.3786], ["C", 0.8333, 0.0, 0.3786], ["C", 0.6667, 0.1667, 0.3786], ["C", 0.8333, 0.5, 0.3786], ["C", 0.0, 0.8333, 0.3786], ["C", 0.0, 0.3333, 0.3786], ["H", 0.1667, 0.6667, 0.3544], ["H", 0.3333, 0.0, 0.3544], ["H", 0.1667, 0.1667, 0.3544], ["H", 0.3333, 0.5, 0.3544], ["H", 0.5, 0.8333, 0.3544], ["H", 0.5, 0.3333, 0.3544], ["H", 0.6667, 0.6667, 0.3544], ["H", 0.8333, 0.0, 0.3544], ["H", 0.6667, 0.1667, 0.3544], ["H", 0.8333, 0.5, 0.3544], ["H", 0.0, 0.8333, 0.3544], ["H", 0.0, 0.3333, 0.3544], ["Si", 0.9954, 0.4997, 0.9979], ["Si", 0.165, 0.838, 0.0027], ["Si", 0.0004, 0.0028, 0.0009], ["Si", 0.171, 0.3421, 0.001], ["Si", 0.3322, 0.6692, 0.9993], ["Si", 0.3336, 0.1686, 0.0004], ["Si", 0.5004, 0.499, 0.9984], ["Si", 0.6655, 0.8341, 0.9993], ["Si", 0.503, 0.0022, 0.0005], ["Si", 0.665, 0.3323, 0.9994], ["Si", 0.8335, 0.6702, 0.9989], ["Si", 0.8383, 0.1694, 0.9961], ["C", 0.1635, 0.6669, 0.0134], ["C", 0.3359, 0.0027, 0.0147], ["C", 0.167, 0.1706, 0.014], ["C", 0.3368, 0.5051, 0.0142], ["C", 0.4994, 0.8342, 0.0142], ["C", 0.5006, 0.3338, 0.0142], ["C", 0.6663, 0.6675, 0.013], ["C", 0.8334, 0.0026, 0.0131], ["C", 0.6711, 0.1684, 0.0129], ["C", 0.8313, 0.5015, 0.013], ["C", 0.9979, 0.8358, 0.015], ["C", 1.0, 0.3356, 0.013], ["Si", 0.1658, 0.6659, 0.0567], ["Si", 0.3344, 0.0008, 0.0574], ["Si", 0.1667, 0.1676, 0.0571], ["Si", 0.3343, 0.5012, 0.057], ["Si", 0.4998, 0.8332, 0.057], ["Si", 0.5004, 0.3337, 0.0569], ["Si", 0.6665, 0.6666, 0.0564], ["Si", 0.8332, 0.0009, 0.0565], ["Si", 0.6681, 0.167, 0.0565], ["Si", 0.8329, 0.5003, 0.0564], ["Si", 0.999, 0.8335, 0.0575], ["Si", 0.9993, 0.3334, 0.0564], ["C", 0.1667, 0.5, 0.0712], ["C", 0.3333, 0.8333, 0.0712], ["C", 0.1667, 1.0, 0.0712], ["C", 0.3333, 0.3333, 0.0712], ["C", 0.5, 0.6667, 0.0712], ["C", 0.5, 0.1667, 0.0712], ["C", 0.6667, 0.5, 0.0712], ["C", 0.8333, 0.8333, 0.0712], ["C", 0.6667, 1.0, 0.0712], ["C", 0.8333, 0.3333, 0.0712], ["C", 0.0, 0.6667, 0.0712], ["C", 0.0, 0.1667, 0.0712], ["Si", 0.1667, 0.5, 0.1142], ["Si", 0.3333, 0.8333, 0.1142], ["Si", 0.1667, 1.0, 0.1142], ["Si", 0.3333, 0.3333, 0.1142], ["Si", 0.5, 0.6667, 0.1142], ["Si", 0.5, 0.1667, 0.1142], ["Si", 0.6667, 0.5, 0.1142], ["Si", 0.8333, 0.8333, 0.1142], ["Si", 0.6667, 1.0, 0.1142], ["Si", 0.8333, 0.3333, 0.1142], ["Si", 0.0, 0.6667, 0.1142], ["Si", 0.0, 0.1667, 0.1142], ["C", 0.1667, 0.6667, 0.1285], ["C", 0.3333, 0.0, 0.1285], ["C", 0.1667, 0.1667, 0.1285], ["C", 0.3333, 0.5, 0.1285], ["C", 0.5, 0.8333, 0.1285], ["C", 0.5, 0.3333, 0.1285], ["C", 0.6667, 0.6667, 0.1285], ["C", 0.8333, 0.0, 0.1285], ["C", 0.6667, 0.1667, 0.1285], ["C", 0.8333, 0.5, 0.1285], ["C", 0.0, 0.8333, 0.1285], ["C", 0.0, 0.3333, 0.1285], ["Si", 0.1667, 0.6667, 0.1712], ["Si", 0.3333, 0.0, 0.1712], ["Si", 0.1667, 0.1667, 0.1712], ["Si", 0.3333, 0.5, 0.1712], ["Si", 0.5, 0.8333, 0.1712], ["Si", 0.5, 0.3333, 0.1712], ["Si", 0.6667, 0.6667, 0.1712], ["Si", 0.8333, 0.0, 0.1712], ["Si", 0.6667, 0.1667, 0.1712], ["Si", 0.8333, 0.5, 0.1712], ["Si", 0.0, 0.8333, 0.1712], ["Si", 0.0, 0.3333, 0.1712], ["C", 1.0, 0.5, 0.1854], ["C", 0.1667, 0.8333, 0.1854], ["C", 0.0, 0.0, 0.1854], ["C", 0.1667, 0.3333, 0.1854], ["C", 0.3333, 0.6667, 0.1854], ["C", 0.3333, 0.1667, 0.1854], ["C", 0.5, 0.5, 0.1854], ["C", 0.6667, 0.8333, 0.1854], ["C", 0.5, 1.0, 0.1854], ["C", 0.6667, 0.3333, 0.1854], ["C", 0.8333, 0.6667, 0.1854], ["C", 0.8333, 0.1667, 0.1854], ["Si", 1.0, 0.5, 0.2283], ["Si", 0.1667, 0.8333, 0.2283], ["Si", 0.0, 0.0, 0.2283], ["Si", 0.1667, 0.3333, 0.2283], ["Si", 0.3333, 0.6667, 0.2283], ["Si", 0.3333, 0.1667, 0.2283], ["Si", 0.5, 0.5, 0.2283], ["Si", 0.6667, 0.8333, 0.2283], ["Si", 0.5, 1.0, 0.2283], ["Si", 0.6667, 0.3333, 0.2283], ["Si", 0.8333, 0.6667, 0.2283], ["Si", 0.8333, 0.1667, 0.2283], ["C", 0.1667, 0.6667, 0.2426], ["C", 0.3333, 0.0, 0.2426], ["C", 0.1667, 0.1667, 0.2426], ["C", 0.3333, 0.5, 0.2426], ["C", 0.5, 0.8333, 0.2426], ["C", 0.5, 0.3333, 0.2426], ["C", 0.6667, 0.6667, 0.2426], ["C", 0.8333, 0.0, 0.2426], ["C", 0.6667, 0.1667, 0.2426], ["C", 0.8333, 0.5, 0.2426], ["C", 0.0, 0.8333, 0.2426], ["C", 0.0, 0.3333, 0.2426], ["H", 0.1667, 0.6667, 0.2669], ["H", 0.3333, 0.0, 0.2669], ["H", 0.1667, 0.1667, 0.2669], ["H", 0.3333, 0.5, 0.2669], ["H", 0.5, 0.8333, 0.2669], ["H", 0.5, 0.3333, 0.2669], ["H", 0.6667, 0.6667, 0.2669], ["H", 0.8333, 0.0, 0.2669], ["H", 0.6667, 0.1667, 0.2669], ["H", 0.8333, 0.5, 0.2669], ["H", 0.0, 0.8333, 0.2669], ["H", 0.0, 0.3333, 0.2669], ["O", 0.9648, 0.9522, 0.837], ["O", 0.1643, 0.8557, 0.9655], ["O", 0.3329, 0.1682, 0.9635], ["O", 0.6877, 0.1565, 0.9029], ["Zr", 0.3707, 0.3357, 0.6869], ["Zr", 0.071, 0.696, 0.8725], ["O", 0.8522, 0.6909, 0.9616], ["Zr", 0.6632, 0.3877, 0.818], ["Zr", 0.386, 0.74, 0.8576], ["O", 0.7489, 0.6033, 0.8361], ["O", 0.6276, 0.9209, 0.7861], ["Zr", 0.6902, 0.097, 0.815], ["O", 0.2833, 0.3194, 0.9124], ["O", 0.3468, 0.5182, 0.7731], ["O", 0.053, 0.0191, 0.9063], ["O", 0.9977, 0.0198, 0.6588], ["O", 0.8915, 0.1576, 0.7811], ["O", 0.4671, 0.8771, 0.9051], ["O", 0.4125, 0.1962, 0.7126], ["O", 0.6725, 0.3258, 0.658], ["Zr", 0.1065, 0.996, 0.7488], ["N", 0.4933, 0.4847, 0.9597], ["O", 0.6918, 0.7062, 0.7739], ["Zr", 0.4936, 0.0612, 0.8763], ["O", 0.5588, 0.1687, 0.8348], ["O", 0.7461, 0.9039, 0.8996], ["O", 0.3237, 0.6587, 0.6588], ["N", 0.3253, 0.672, 0.9599], ["O", 0.6829, 0.4103, 0.9081], ["O", 0.342, 0.7533, 0.8047], ["O", 0.8758, 0.1427, 0.8404], ["Zr", 0.8266, 0.3496, 0.9296], ["O", 0.6284, 0.7916, 0.7176], ["O", 0.8346, 0.3693, 0.8366], ["Zr", 0.691, 0.5631, 0.8811], ["N", 0.9905, 0.5042, 0.6628], ["O", 0.3107, 0.4624, 0.7134], ["O", 0.519, 0.3852, 0.854], ["O", 0.9844, 0.2253, 0.8963], ["O", 0.8319, 0.6672, 0.7159], ["Zr", 0.9887, 0.1368, 0.6948], ["Zr", 0.6102, 0.9454, 0.6925], ["Zr", 0.3576, 0.4309, 0.8636], ["O", 0.8376, 0.6802, 0.6585], ["N", 0.9433, 0.9502, 0.7791], ["Zr", 0.3451, 0.0131, 0.6901], ["O", 0.2947, 0.5671, 0.8888], ["O", 0.5362, 0.3918, 0.7785], ["O", 0.8353, 0.554, 0.786], ["O", 0.1249, 0.6427, 0.7147], ["O", 0.1735, 0.8417, 0.6579], ["O", 0.2866, 0.8624, 0.8629], ["Zr", 0.0339, 0.1299, 0.8081], ["O", 0.9652, 0.4807, 0.893], ["O", 0.1454, 0.7868, 0.9134], ["Zr", 0.6734, 0.988, 0.9317], ["O", 0.5454, 0.4788, 0.7194], ["O", 0.972, 0.4842, 0.9608], ["Zr", 0.6648, 0.6597, 0.688], ["O", 0.175, 0.1943, 0.7203], ["Zr", 0.0156, 0.7103, 0.6909], ["Zr", 0.001, 0.8349, 0.9339], ["O", 0.1507, 0.907, 0.7118], ["Zr", 0.9124, 0.0207, 0.8752], ["Zr", 0.1873, 0.5257, 0.6918], ["Zr", 0.0758, 0.1898, 0.9339], ["Zr", 0.3534, 0.3634, 0.7537], ["O", 0.7074, 0.2547, 0.7837], ["O", 0.21, 0.1829, 0.7794], ["Zr", 0.893, 0.7633, 0.8037], ["O", 0.1582, 0.3031, 0.8416], ["N", 0.7757, 0.097, 0.7184], ["Zr", 0.8212, 0.3248, 0.6856], ["O", 0.6632, 0.8442, 0.9624], ["O", 0.5703, 0.9375, 0.8475], ["O", 0.5242, 0.5596, 0.8996], ["O", 0.3317, 0.1631, 0.6567], ["O", 0.5032, 0.9961, 0.9624], ["N", 0.5135, 0.5029, 0.6595], ["O", 0.0489, 0.479, 0.7757], ["Zr", 0.7716, 0.933, 0.7528], ["O", 0.783, 0.3929, 0.7263], ["Zr", 0.7096, 0.5168, 0.7494], ["Zr", 0.3639, 0.5285, 0.934], ["O", 0.5022, 0.0061, 0.6577], ["Zr", 0.9953, 0.367, 0.8588], ["Zr", 0.884, 0.3149, 0.7561], ["O", 0.0365, 0.7384, 0.8299], ["Zr", 0.1315, 0.6679, 0.7976], ["O", 0.0081, 0.0061, 0.9627], ["O", 0.1809, 0.3586, 0.9631], ["O", 0.6571, 0.3197, 0.9615], ["O", 0.8293, 0.1603, 0.659], ["O", 0.1386, 0.5761, 0.8434], ["O", 0.0055, 0.3381, 0.7104], ["Zr", 0.3227, 0.838, 0.9395], ["O", 0.4401, 0.9251, 0.7131], ["O", 0.1744, 0.3295, 0.6608], ["N", 0.4616, 0.613, 0.8367], ["O", 0.8995, 0.7232, 0.8922], ["Zr", 0.495, 0.6902, 0.7948], ["N", 0.8482, 0.172, 0.9554], ["O", 0.9328, 0.9607, 0.7211], ["Zr", 0.4783, 0.3062, 0.9333], ["O", 0.4047, 0.129, 0.9052], ["O", 0.6637, 0.8268, 0.6587], ["O", 0.0881, 0.8129, 0.7742]]}, "structure_after_r2scan": {"lattice_angstrom": [[9.228, 5.328, 0.0], [-9.228, 5.328, 0.0], [0.0, 0.0, 44.112]], "sites_fractional": [["Si", 0.9989, 0.5017, 0.6231], ["Si", 0.1693, 0.8351, 0.6207], ["Si", 0.0012, 0.0031, 0.6223], ["Si", 0.1699, 0.3332, 0.6223], ["Si", 0.3323, 0.6651, 0.6227], ["Si", 0.334, 0.1663, 0.6196], ["Si", 0.5042, 0.5026, 0.6208], ["Si", 0.667, 0.8322, 0.6214], ["Si", 0.5011, 0.001, 0.6209], ["Si", 0.6664, 0.3331, 0.621], ["Si", 0.8358, 0.6698, 0.6208], ["Si", 0.8328, 0.1642, 0.6213], ["C", 0.1665, 0.6664, 0.6077], ["C", 0.3352, 0.0004, 0.6066], ["C", 0.1673, 0.1674, 0.607], ["C", 0.3344, 0.5003, 0.6075], ["C", 0.4997, 0.8326, 0.608], ["C", 0.5009, 0.3335, 0.6066], ["C", 0.6696, 0.6691, 0.6065], ["C", 0.8332, 0.9993, 0.6074], ["C", 0.668, 0.1668, 0.607], ["C", 0.8335, 0.5012, 0.6074], ["C", 0.0026, 0.8366, 0.6075], ["C", 0.0012, 0.3337, 0.6088], ["Si", 0.1663, 0.6661, 0.5646], ["Si", 0.3336, 0.9998, 0.5639], ["Si", 0.1665, 0.1669, 0.5643], ["Si", 0.3332, 0.4999, 0.5646], ["Si", 0.4997, 0.8328, 0.5646], ["Si", 0.5003, 0.3335, 0.564], ["Si", 0.6672, 0.6672, 0.564], ["Si", 0.8332, 0.9997, 0.5644], ["Si", 0.6669, 0.1665, 0.5642], ["Si", 0.8335, 0.5002, 0.5645], ["Si", 0.0004, 0.8341, 0.5644], ["Si", 0.0004, 0.3336, 0.5649], ["C", 0.1667, 0.5, 0.55], ["C", 0.3333, 0.8333, 0.55], ["C", 0.1667, 1.0, 0.55], ["C", 0.3333, 0.3333, 0.55], ["C", 0.5, 0.6667, 0.55], ["C", 0.5, 0.1667, 0.55], ["C", 0.6667, 0.5, 0.55], ["C", 0.8333, 0.8333, 0.55], ["C", 0.6667, 1.0, 0.55], ["C", 0.8333, 0.3333, 0.55], ["C", 0.0, 0.6667, 0.55], ["C", 0.0, 0.1667, 0.55], ["Si", 0.1667, 0.5, 0.5071], ["Si", 0.3333, 0.8333, 0.5071], ["Si", 0.1667, 1.0, 0.5071], ["Si", 0.3333, 0.3333, 0.5071], ["Si", 0.5, 0.6667, 0.5071], ["Si", 0.5, 0.1667, 0.5071], ["Si", 0.6667, 0.5, 0.5071], ["Si", 0.8333, 0.8333, 0.5071], ["Si", 0.6667, 1.0, 0.5071], ["Si", 0.8333, 0.3333, 0.5071], ["Si", 0.0, 0.6667, 0.5071], ["Si", 0.0, 0.1667, 0.5071], ["C", 0.1667, 0.6667, 0.4928], ["C", 0.3333, 0.0, 0.4928], ["C", 0.1667, 0.1667, 0.4928], ["C", 0.3333, 0.5, 0.4928], ["C", 0.5, 0.8333, 0.4928], ["C", 0.5, 0.3333, 0.4928], ["C", 0.6667, 0.6667, 0.4928], ["C", 0.8333, 0.0, 0.4928], ["C", 0.6667, 0.1667, 0.4928], ["C", 0.8333, 0.5, 0.4928], ["C", 0.0, 0.8333, 0.4928], ["C", 0.0, 0.3333, 0.4928], ["Si", 0.1667, 0.6667, 0.45], ["Si", 0.3333, 0.0, 0.45], ["Si", 0.1667, 0.1667, 0.45], ["Si", 0.3333, 0.5, 0.45], ["Si", 0.5, 0.8333, 0.45], ["Si", 0.5, 0.3333, 0.45], ["Si", 0.6667, 0.6667, 0.45], ["Si", 0.8333, 0.0, 0.45], ["Si", 0.6667, 0.1667, 0.45], ["Si", 0.8333, 0.5, 0.45], ["Si", 0.0, 0.8333, 0.45], ["Si", 0.0, 0.3333, 0.45], ["C", 1.0, 0.5, 0.4359], ["C", 0.1667, 0.8333, 0.4359], ["C", 0.0, 0.0, 0.4359], ["C", 0.1667, 0.3333, 0.4359], ["C", 0.3333, 0.6667, 0.4359], ["C", 0.3333, 0.1667, 0.4359], ["C", 0.5, 0.5, 0.4359], ["C", 0.6667, 0.8333, 0.4359], ["C", 0.5, 1.0, 0.4359], ["C", 0.6667, 0.3333, 0.4359], ["C", 0.8333, 0.6667, 0.4359], ["C", 0.8333, 0.1667, 0.4359], ["Si", 1.0, 0.5, 0.3929], ["Si", 0.1667, 0.8333, 0.3929], ["Si", 0.0, 0.0, 0.3929], ["Si", 0.1667, 0.3333, 0.3929], ["Si", 0.3333, 0.6667, 0.3929], ["Si", 0.3333, 0.1667, 0.3929], ["Si", 0.5, 0.5, 0.3929], ["Si", 0.6667, 0.8333, 0.3929], ["Si", 0.5, 1.0, 0.3929], ["Si", 0.6667, 0.3333, 0.3929], ["Si", 0.8333, 0.6667, 0.3929], ["Si", 0.8333, 0.1667, 0.3929], ["C", 0.1667, 0.6667, 0.3786], ["C", 0.3333, 0.0, 0.3786], ["C", 0.1667, 0.1667, 0.3786], ["C", 0.3333, 0.5, 0.3786], ["C", 0.5, 0.8333, 0.3786], ["C", 0.5, 0.3333, 0.3786], ["C", 0.6667, 0.6667, 0.3786], ["C", 0.8333, 0.0, 0.3786], ["C", 0.6667, 0.1667, 0.3786], ["C", 0.8333, 0.5, 0.3786], ["C", 0.0, 0.8333, 0.3786], ["C", 0.0, 0.3333, 0.3786], ["H", 0.1667, 0.6667, 0.3544], ["H", 0.3333, 0.0, 0.3544], ["H", 0.1667, 0.1667, 0.3544], ["H", 0.3333, 0.5, 0.3544], ["H", 0.5, 0.8333, 0.3544], ["H", 0.5, 0.3333, 0.3544], ["H", 0.6667, 0.6667, 0.3544], ["H", 0.8333, 0.0, 0.3544], ["H", 0.6667, 0.1667, 0.3544], ["H", 0.8333, 0.5, 0.3544], ["H", 0.0, 0.8333, 0.3544], ["H", 0.0, 0.3333, 0.3544], ["Si", 0.9937, 0.4964, 0.9983], ["Si", 0.1639, 0.8353, 0.0025], ["Si", 0.9988, 0.9984, 0.0009], ["Si", 0.1676, 0.3374, 0.0008], ["Si", 0.3309, 0.6656, 0.9995], ["Si", 0.333, 0.1666, 1.0], ["Si", 0.4981, 0.496, 0.9986], ["Si", 0.6646, 0.8314, 0.0], ["Si", 0.5009, 0.9986, 0.0006], ["Si", 0.663, 0.3296, 0.9996], ["Si", 0.8317, 0.6665, 0.9995], ["Si", 0.8352, 0.1654, 0.9966], ["C", 0.1623, 0.6646, 0.0134], ["C", 0.3344, 0.0005, 0.0145], ["C", 0.1657, 0.1675, 0.0138], ["C", 0.3339, 0.501, 0.0142], ["C", 0.4982, 0.8315, 0.0145], ["C", 0.4992, 0.3315, 0.0143], ["C", 0.6648, 0.6646, 0.0133], ["C", 0.8327, 0.9997, 0.0135], ["C", 0.6685, 0.1656, 0.0131], ["C", 0.8297, 0.4984, 0.0133], ["C", 0.997, 0.8326, 0.0152], ["C", 0.9984, 0.3327, 0.0132], ["Si", 0.1655, 0.6655, 0.0567], ["Si", 0.3341, 0.0005, 0.0573], ["Si", 0.1665, 0.167, 0.0569], ["Si", 0.3337, 0.5004, 0.0569], ["Si", 0.4995, 0.8326, 0.057], ["Si", 0.5001, 0.3332, 0.0569], ["Si", 0.6661, 0.6658, 0.0565], ["Si", 0.8332, 0.0005, 0.0566], ["Si", 0.6675, 0.1664, 0.0565], ["Si", 0.8324, 0.4996, 0.0565], ["Si", 0.9989, 0.8329, 0.0576], ["Si", 0.9991, 0.3328, 0.0565], ["C", 0.1667, 0.5, 0.0712], ["C", 0.3333, 0.8333, 0.0712], ["C", 0.1667, 1.0, 0.0712], ["C", 0.3333, 0.3333, 0.0712], ["C", 0.5, 0.6667, 0.0712], ["C", 0.5, 0.1667, 0.0712], ["C", 0.6667, 0.5, 0.0712], ["C", 0.8333, 0.8333, 0.0712], ["C", 0.6667, 1.0, 0.0712], ["C", 0.8333, 0.3333, 0.0712], ["C", 0.0, 0.6667, 0.0712], ["C", 0.0, 0.1667, 0.0712], ["Si", 0.1667, 0.5, 0.1142], ["Si", 0.3333, 0.8333, 0.1142], ["Si", 0.1667, 1.0, 0.1142], ["Si", 0.3333, 0.3333, 0.1142], ["Si", 0.5, 0.6667, 0.1142], ["Si", 0.5, 0.1667, 0.1142], ["Si", 0.6667, 0.5, 0.1142], ["Si", 0.8333, 0.8333, 0.1142], ["Si", 0.6667, 1.0, 0.1142], ["Si", 0.8333, 0.3333, 0.1142], ["Si", 0.0, 0.6667, 0.1142], ["Si", 0.0, 0.1667, 0.1142], ["C", 0.1667, 0.6667, 0.1285], ["C", 0.3333, 0.0, 0.1285], ["C", 0.1667, 0.1667, 0.1285], ["C", 0.3333, 0.5, 0.1285], ["C", 0.5, 0.8333, 0.1285], ["C", 0.5, 0.3333, 0.1285], ["C", 0.6667, 0.6667, 0.1285], ["C", 0.8333, 0.0, 0.1285], ["C", 0.6667, 0.1667, 0.1285], ["C", 0.8333, 0.5, 0.1285], ["C", 0.0, 0.8333, 0.1285], ["C", 0.0, 0.3333, 0.1285], ["Si", 0.1667, 0.6667, 0.1712], ["Si", 0.3333, 0.0, 0.1712], ["Si", 0.1667, 0.1667, 0.1712], ["Si", 0.3333, 0.5, 0.1712], ["Si", 0.5, 0.8333, 0.1712], ["Si", 0.5, 0.3333, 0.1712], ["Si", 0.6667, 0.6667, 0.1712], ["Si", 0.8333, 0.0, 0.1712], ["Si", 0.6667, 0.1667, 0.1712], ["Si", 0.8333, 0.5, 0.1712], ["Si", 0.0, 0.8333, 0.1712], ["Si", 0.0, 0.3333, 0.1712], ["C", 1.0, 0.5, 0.1854], ["C", 0.1667, 0.8333, 0.1854], ["C", 0.0, 0.0, 0.1854], ["C", 0.1667, 0.3333, 0.1854], ["C", 0.3333, 0.6667, 0.1854], ["C", 0.3333, 0.1667, 0.1854], ["C", 0.5, 0.5, 0.1854], ["C", 0.6667, 0.8333, 0.1854], ["C", 0.5, 1.0, 0.1854], ["C", 0.6667, 0.3333, 0.1854], ["C", 0.8333, 0.6667, 0.1854], ["C", 0.8333, 0.1667, 0.1854], ["Si", 1.0, 0.5, 0.2283], ["Si", 0.1667, 0.8333, 0.2283], ["Si", 0.0, 0.0, 0.2283], ["Si", 0.1667, 0.3333, 0.2283], ["Si", 0.3333, 0.6667, 0.2283], ["Si", 0.3333, 0.1667, 0.2283], ["Si", 0.5, 0.5, 0.2283], ["Si", 0.6667, 0.8333, 0.2283], ["Si", 0.5, 1.0, 0.2283], ["Si", 0.6667, 0.3333, 0.2283], ["Si", 0.8333, 0.6667, 0.2283], ["Si", 0.8333, 0.1667, 0.2283], ["C", 0.1667, 0.6667, 0.2426], ["C", 0.3333, 0.0, 0.2426], ["C", 0.1667, 0.1667, 0.2426], ["C", 0.3333, 0.5, 0.2426], ["C", 0.5, 0.8333, 0.2426], ["C", 0.5, 0.3333, 0.2426], ["C", 0.6667, 0.6667, 0.2426], ["C", 0.8333, 0.0, 0.2426], ["C", 0.6667, 0.1667, 0.2426], ["C", 0.8333, 0.5, 0.2426], ["C", 0.0, 0.8333, 0.2426], ["C", 0.0, 0.3333, 0.2426], ["H", 0.1667, 0.6667, 0.2669], ["H", 0.3333, 0.0, 0.2669], ["H", 0.1667, 0.1667, 0.2669], ["H", 0.3333, 0.5, 0.2669], ["H", 0.5, 0.8333, 0.2669], ["H", 0.5, 0.3333, 0.2669], ["H", 0.6667, 0.6667, 0.2669], ["H", 0.8333, 0.0, 0.2669], ["H", 0.6667, 0.1667, 0.2669], ["H", 0.8333, 0.5, 0.2669], ["H", 0.0, 0.8333, 0.2669], ["H", 0.0, 0.3333, 0.2669], ["O", 0.9589, 0.9282, 0.8371], ["O", 0.1632, 0.8507, 0.9653], ["O", 0.3348, 0.1697, 0.9631], ["O", 0.6868, 0.1437, 0.9026], ["Zr", 0.375, 0.3429, 0.6853], ["Zr", 0.0674, 0.673, 0.8727], ["O", 0.8486, 0.6827, 0.9624], ["Zr", 0.6561, 0.3607, 0.8167], ["Zr", 0.3802, 0.7174, 0.8554], ["O", 0.7378, 0.58, 0.8344], ["O", 0.614, 0.888, 0.7863], ["Zr", 0.679, 0.0643, 0.8144], ["O", 0.2732, 0.3022, 0.9124], ["O", 0.3347, 0.4751, 0.7743], ["O", 0.0488, 0.0, 0.9063], ["O", 0.0002, 0.0171, 0.6591], ["O", 0.8781, 0.1271, 0.7814], ["O", 0.4676, 0.8693, 0.9066], ["O", 0.3932, 0.195, 0.7149], ["O", 0.6715, 0.3257, 0.6581], ["Zr", 0.0915, 0.9681, 0.7493], ["N", 0.4893, 0.4802, 0.96], ["O", 0.6828, 0.6781, 0.7727], ["Zr", 0.4929, 0.046, 0.8769], ["O", 0.5549, 0.1442, 0.8347], ["O", 0.7417, 0.8841, 0.901], ["O", 0.3232, 0.6556, 0.6598], ["N", 0.3249, 0.6655, 0.9601], ["O", 0.686, 0.3973, 0.9074], ["O", 0.3311, 0.7181, 0.8046], ["O", 0.8661, 0.1178, 0.8404], ["Zr", 0.8253, 0.3386, 0.9308], ["O", 0.6129, 0.7764, 0.7175], ["O", 0.8288, 0.3569, 0.8382], ["Zr", 0.6879, 0.5432, 0.8794], ["N", 0.9923, 0.5027, 0.6628], ["O", 0.2999, 0.4409, 0.7141], ["O", 0.5115, 0.359, 0.853], ["O", 0.9759, 0.1998, 0.8964], ["O", 0.8337, 0.6477, 0.7155], ["Zr", 0.9779, 0.1179, 0.6962], ["Zr", 0.6023, 0.9362, 0.6933], ["Zr", 0.3531, 0.4059, 0.8634], ["O", 0.8422, 0.6806, 0.6583], ["N", 0.9303, 0.9228, 0.7795], ["Zr", 0.3426, 0.0148, 0.6902], ["O", 0.3071, 0.5581, 0.8888], ["O", 0.5292, 0.3608, 0.7765], ["O", 0.8262, 0.527, 0.7852], ["O", 0.1245, 0.6314, 0.7149], ["O", 0.1763, 0.8425, 0.6581], ["O", 0.2806, 0.8382, 0.8637], ["Zr", 0.0248, 0.1043, 0.8085], ["O", 0.9684, 0.4595, 0.8942], ["O", 0.1358, 0.7625, 0.9142], ["Zr", 0.6705, 0.9771, 0.9321], ["O", 0.5486, 0.4766, 0.7174], ["O", 0.969, 0.4787, 0.9614], ["Zr", 0.672, 0.6592, 0.688], ["O", 0.1466, 0.1706, 0.7245], ["Zr", 0.0183, 0.7027, 0.6902], ["Zr", 0.9954, 0.8182, 0.9338], ["O", 0.1517, 0.8968, 0.7121], ["Zr", 0.9052, 0.9964, 0.8755], ["Zr", 0.1834, 0.5126, 0.6917], ["Zr", 0.0765, 0.175, 0.9333], ["Zr", 0.3389, 0.3208, 0.7528], ["O", 0.6994, 0.2261, 0.7844], ["O", 0.2023, 0.1476, 0.7807], ["Zr", 0.8861, 0.7361, 0.8035], ["O", 0.1503, 0.2771, 0.8424], ["N", 0.7709, 0.0775, 0.7203], ["Zr", 0.822, 0.3237, 0.6846], ["O", 0.663, 0.8389, 0.9633], ["O", 0.5644, 0.9143, 0.8483], ["O", 0.5145, 0.5125, 0.9011], ["O", 0.3352, 0.1649, 0.657], ["O", 0.4992, 0.9877, 0.9627], ["N", 0.5189, 0.5072, 0.6592], ["O", 0.0358, 0.4446, 0.7764], ["Zr", 0.7611, 0.9096, 0.7528], ["O", 0.7696, 0.3651, 0.7266], ["Zr", 0.7017, 0.4978, 0.7483], ["Zr", 0.3554, 0.5162, 0.9344], ["O", 0.4998, 0.0041, 0.6584], ["Zr", 0.9845, 0.342, 0.8589], ["Zr", 0.8699, 0.2835, 0.7553], ["O", 0.0267, 0.707, 0.8298], ["Zr", 0.1191, 0.6355, 0.7971], ["O", 0.0058, 0.9963, 0.9629], ["O", 0.1738, 0.3479, 0.9627], ["O", 0.6549, 0.3173, 0.9617], ["O", 0.826, 0.1573, 0.6595], ["O", 0.1338, 0.5504, 0.844], ["O", 0.9972, 0.3244, 0.7095], ["Zr", 0.3192, 0.8292, 0.9393], ["O", 0.443, 0.9376, 0.7145], ["O", 0.1799, 0.3316, 0.6604], ["N", 0.46, 0.5884, 0.8365], ["O", 0.894, 0.7036, 0.8916], ["Zr", 0.484, 0.6533, 0.7935], ["N", 0.8399, 0.1641, 0.9564], ["O", 0.9159, 0.9296, 0.7202], ["Zr", 0.4817, 0.3062, 0.932], ["O", 0.4072, 0.12, 0.9055], ["O", 0.6658, 0.8264, 0.6592], ["O", 0.0764, 0.7843, 0.7744]]}, "definitions": "The barrier for holes is the channel's valence edge less the insulator's, and that for electrons is the insulator's conduction edge less the channel's. By our own rule, the glass's valence edge passes over one filled level for every 20 anions, which in oxides usually puts it 0.2 to 0.7 eV under the highest, and with nitrogen can put it further. Its conduction edge passes over up to as many empty levels that are spread over fewer than ten atoms.", "notes_on_the_results": {"known_limit": "Against 12 measured cases on GaN and SiC, ten of this method's conduction edges were within about 0.8 eV, as often high as low. MgO's was about 3 eV too low, and that of an oxide of Al and Ti 1.5 eV too high. So a change in the barrier for electrons between insulators was no better than predicting none. "}, "run_times": ["r²SCAN and HSE06 on the channel's crystal (8 atoms): 8 s on 16 vCPUs (Intel Xeon).", "melt, quench and vibrations of the glass with PET-MAD, 6 runs (99 atoms): 1,173 to 2,043 s each on 4 vCPUs (AMD EPYC, Intel Xeon).", "r²SCAN relaxation of the glass in the DFT code, 6 runs (99 atoms): 108 to 392 s each on 16 vCPUs (AMD EPYC).", "levels of the glass in the DFT code, once with HSE06 and twice with dielectric-dependent PBE0, 6 runs (99 atoms): 217 to 528 s each on 16 vCPUs (AMD EPYC, Intel Xeon).", "melt and quench of the insulator on the channel with PET-MAD, 10 runs (275 atoms): 702 to 2,005 s each on 16 vCPUs (AMD EPYC, Intel Xeon).", "r²SCAN relaxation of the stack in the DFT code, 10 runs (371 atoms): 228 to 626 s each on 16 vCPUs (AMD EPYC, Intel Xeon)."]}